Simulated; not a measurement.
{"formula": "Mo2SiP", "space_group": "Imm2", "property": "plasma frequency and Fermi velocity", "method": {"name": "r²SCAN", "program": "The DFT code and BoltzTraP2 26.3.1", "known_error": "In our tests on 28 metals, its plasma frequencies missed the measured ones by 13% in the median and were mostly too high, most of all in the magnets Fe and FeSn, at 1.7 and 2.6 times the measured."}, "notes": ["BoltzTraP2 interpolated the bands from 554 irreducible k-points. The sums over the Fermi surface are at 300 K, without spin–orbit coupling. The plasma frequency is Drude's, unscreened. All electrons are taken to have one mean free path λ, which isn't calculated. Correlations that make electrons heavier are left out."], "values": {"plasma_frequency_eV": 4.27, "rms_fermi_velocity_1e5_m_per_s": 4.49, "resistivity_times_mean_free_path_1e-16_ohm_m2": 13.0, "lowest_plasma_frequency_eV": 3.41, "highest_plasma_frequency_eV": 4.77, "resistivity_times_mean_free_path_along_best_axis_1e-16_ohm_m2": 10.5, "resistivity_times_mean_free_path_along_worst_axis_1e-16_ohm_m2": 20.0}, "structure": {"cell": {"a": 3.242, "b": 3.309, "c": 10.961}, "sites": [["Mo", "2a", 0, 0, 0], ["Mo", "2b", 0, 0.5, 0.2463], ["Si", "2a", 0, 0, 0.4195], ["P", "2b", 0, 0.5, 0.6681]], "relaxed_in": "r²SCAN", "starting_structure": "a calculated one from the Alexandria database"}, "ground_state": {"method": "r²SCAN", "program": "dft", "energy_above_hull_meV_per_atom": 100, "magnetic_order": "none"}, "notes_on_the_results": {"notes": ["The plasma frequency is 4.77 eV along c, 4.51 along a and 3.41 along b, with a root mean square of 4.27. On their own k-mesh, these sums have 0.51 states per eV and atom at the Fermi level.", "The resistivity times λ is 10.5 × 10⁻¹⁶ Ω m² along c, 11.7 along a and 20.0 along b, with a harmonic mean of 13.0."]}, "run_times": {"this_property": ["r²SCAN single point with band energies, 3 runs (4 atoms, 768 k-points): from 20 s (bands at 197 k-points) to 27 s (bands at 320 k-points) on 4 vCPUs (Intel Xeon), summing to 74 s.", "BoltzTraP2, band interpolation and Boltzmann transport, 2 runs (4 atoms, 4 bands): 7 s (197 irreducible k-points) and 9 s (554 irreducible k-points) on 4 vCPUs (AMD EPYC).", "Together these used 6.0 vCPU-minutes."]}}